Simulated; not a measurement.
{"formula": "La3Au2Zn9", "space_group": "Immm", "property": "optical response and colour of a metal", "method": {"name": "r²SCAN", "program": "dft", "known_error": "In our tests on 21 metals, its reflectance near 633 nm missed the measured one by 4 percentage points in the median, but by 19 to 28 in copper, TiN and AuAl₂, and in an earlier test by 38 in VN."}, "notes": ["The spectrum is that of independent particles, without local fields or spin–orbit coupling. The free electrons' damping isn't calculated, but taken as 0.1 eV. The transitions between bands are smeared by 0.1 eV, and their lifetimes, which would smooth peaks and dips, are left out.", "A reflectance is a flat surface's at normal incidence, and the colour is that of its mirror reflection in daylight. They and ε are means over polarisations. The film is free-standing and has that mean ε, and the sunlight is AM1.5G. The sphere is far smaller than the wavelength, and a value for a range is a mean over photon energy.", "r²SCAN misplaces the f levels of La, so the transitions from or to them are unreliable.", "The lowest plasmon is taken as the first energy at which ε₁ rises through zero with an ε₂ under 2, or under 5 if that zero is sharp. The strongest peak of energy loss can lie far higher. Over 8 eV ε₁ often grazes zero, so the plasmon can be many eV wide, and another zero could have counted. Its energy hasn't been tested against measurement."], "values": {"unscreened_plasma_energy_of_free_electrons_eV": 3.36, "least_unscreened_plasma_energy_over_polarisations_eV": 2.92, "polarisation_of_plasmon_and_onset": "along a", "lowest_plasmon_eV": 12.5, "interband_onset_eV": null, "reflectance_percent": {"450 nm": 63, "550 nm": 63, "633 nm": 65, "650 nm": 65}, "permittivity_at_633_nm": {"ε1": -9.8, "ε2": 21}, "interband_ε2": {"0.5 eV": 101, "0.75 eV": 65, "1 eV": 54, "1.25 eV": 34, "1.5 eV": 27, "2 eV": 20, "3 eV": 8.4, "5 eV": 7.4}, "plasmonic_quality_−ε1/ε2_at_633_nm": 0.46, "colour_CIELAB": {"L*": 84, "a*": 1, "b*": 1, "C*": 1}, "sunlight_absorbed_by_an_opaque_piece_percent": 33, "daylight_through_a_10_nm_film_percent": 23, "width_of_hyperbolic_range_eV": 0.0, "absorption_of_a_small_sphere_in_water_um2_per_um3": {"400 to 700 nm": 18, "700 to 1350 nm": 4.2}, "mean_interband_ε2_from_800_to_2500_nm": 52}, "structure": {"cell": {"a": 4.481, "b": 9.057, "c": 13.444}, "sites": [["La", "2a", 0, 0, 0], ["La", "4i", 0, 0, 0.3028], ["Au", "4h", 0, 0.2054, 0.5], ["Zn", "2d", 0.5, 0, 0.5], ["Zn", "8l", 0, 0.2827, 0.1333], ["Zn", "8l", 0, 0.3594, 0.3328]], "relaxed_in": "r²SCAN", "starting_structure": "a calculated one from the Alexandria database"}, "ground_state": {"method": "r²SCAN", "program": "dft", "energy_above_hull_meV_per_atom": 48, "magnetic_order": "none"}, "notes_on_the_results": {"notes": ["The free electrons' plasma energy is 3.36 eV (4.1 along a, 2.9 along b and 3.0 along c). The plasmon is given for light polarised along a, where the crystal conducts best. That polarisation's ε₁ first rises through zero at 3.75 eV, but with an ε₂ of 6.2 that is too damped to count as a plasmon. The lowest zero that is sharp, or has little loss, is the plasmon at 12.50 eV.", "Up to 8 eV, the mean ε₂ of the transitions between bands has a local peak of 8.6 at 4.6 eV. For light polarised along a, the ε₂ of the transitions between bands is already over 1 at 0.3 eV, the lowest energy that is looked at, so no onset is given. A clear window, in which it stays under 1 just above the plasmon, is looked for only where the plasmon lies under 5 eV.", "At 633 nm, depending on the polarisation, it reflects 64% along a, 65% along b and 66% along c, a contrast of 2 points.", "The absorption of a small sphere of it in water has no strong, clear peak between 0.5 and 5 eV, but rises to 70 μm² per μm³ by 5 eV. The sphere's plasmon needs ε₁ near −3.5 and a small ε₂.", "From 3.76 eV to 4.57 eV, ε₁ is negative for one polarisation and positive for another, and that is the widest of several such stretches. But to count as hyperbolic it has to be larger in size than ε₂ in both, and no such range is 0.05 eV wide. Within that stretch it comes nearest at 4.30 eV, where ε is 2.7 + 8.1i along a, −2.0 + 6.0i along b and −0.29 + 7.3i along c."]}, "run_times": {"this_property": ["r²SCAN single point with independent-particle optics (14 atoms, 288 k-points, 144-point k-mesh for the optics, 206 bands, k·p interpolation between the k-points): 54 s on 16 vCPUs (AMD EPYC)."]}}